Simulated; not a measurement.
{"formula": "CdBeS2", "space_group": "P-4m2", "property": "refractive index and optical absorption", "method": {"name": "r²SCAN by independent particles, moved to HSE06's gap, without excitons, local fields, phonons or spin–orbit coupling", "program": "dft", "known_error": "In our tests on 54 crystals with direct gaps over 1.2 eV, it missed the refractive index measured below the gap by 3% on average, while Abbe numbers were about a quarter too high, and absorption near the edge was often only half the measured."}, "notes": ["The onsets share the error of HSE06's gap. In our tests on 150 semiconductors to which it gave 1 to 4 eV, HSE06 missed the measured gap by 0.3 eV on average, and was up to about 1 eV too narrow in ionic ones.", "The remaining notes are on the crystal's structure and ground state.", "The gap in r²SCAN is typically 20 to 30% too narrow, by our tests."], "structure": {"cell": {"a": 3.709, "c": 5.618}, "sites": [["Cd", "1a", 0, 0, 0], ["Be", "1c", 0.5, 0.5, 0.5], ["S", "2g", 0, 0.5, 0.3013]], "relaxed_in": "r²SCAN", "starting_structure": "a calculated one from the Open Quantum Materials Database"}, "values": {"refractive_index_at_long_wavelengths": 2.29, "electronic_permittivity": 5.24, "refractive_index_at_589_nm": 2.38, "refractive_index_at_589_nm_by_polarisation": {"across c": 2.35, "along c": 2.45}, "birefringence_at_long_wavelengths": 0.09, "birefringence_at_589_nm": 0.098, "abbe_number": 19, "onset_of_direct_absorption_at_1_per_μm_eV": 3.27, "onset_above_band_gap_eV": 0.04, "onset_of_direct_absorption_at_10_per_μm_eV": 4.43, "direct_absorption_at_589_nm_per_μm": 0, "efficiency_of_an_ideal_solar_cell_0.5_μm_thick_by_direct_absorption_percent": 2.3}, "ground_state": {"method": "r²SCAN", "program": "dft", "energy_above_hull_meV_per_atom": 95, "magnetic_order": "none"}, "notes_on_the_results": {"notes": ["Every transition is moved up by 0.55 eV, which makes the least direct gap 3.23 eV, as in HSE06. That is also its band gap.", "The transition across r²SCAN's least direct gap, at Γ, is allowed: its Kane energy 2|p|²/m is 5.85 eV, as a mean over polarisations (8.8 across c and 0.00 along c). That is summed over the 2 transitions within about 0.03 eV of the lowest.", "Some polarisation reaches 1 per μm at 3.25 eV, and at 3.86 eV all of them do, a spread of 0.61 eV. By axis, it is first reached at 3.25 eV across c and 3.86 eV along c.", "Up to 10 eV, the mean ε₂, smoothed by 0.1 eV, has peaks of 9.0 at 6.6 eV, 11 at 7.4 eV and 10 at 8.1 eV."]}, "run_times": {"this_property": ["HSE06 single point with band energies (4 atoms, 108 k-points, bands at 1 k-point): 9 s on 16 vCPUs (AMD EPYC).", "r²SCAN single point with independent-particle optics (4 atoms, 216 k-points, 33 bands, k·p interpolation between the k-points): 15 s on 4 vCPUs (AMD EPYC).", "r²SCAN single point with independent-particle optics (4 atoms, 216 k-points, 1 k-point for the optics, 8 empty bands): 6 s on 4 vCPUs (AMD EPYC).", "Together these used 3.8 vCPU-minutes."]}}